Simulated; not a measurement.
{"formula": "CaB2C2", "space_group": "I4/mcm", "property": "point defect", "of": {"defect": "C vacancy"}, "method": {"name": "DD-RSH-CAM supercell at one k-point, with the atoms held where r²SCAN left them after a search in PBEsol, and corrected for its size", "program": "VASP 6.6.1, with our DFT code for the band gap and the permittivities, and pydefect 0.10.1 for the correction", "known_error": "Seven anion vacancies' levels were 0.2 eV from measured ones on average."}, "notes": ["Charges from +4 to +2 were calculated, in a supercell of 80 atoms whose images lie 10.6 Å apart. There, at one mean-value k-point, away from Γ, VASP relaxed seven defect structures with PBEsol, and then, with r²SCAN, the best at each charge that the defect held. A relaxation stops, often at its first step in the second functional, once it is predicted to gain under 4 meV more in the first or 8 meV in the second, and that gain is counted. One that runs out of steps may have up to 50 meV left. The size correction (after Kumagai and Oba) uses a static permittivity of 16 to 20 by axis."], "caution": "Some of these results are doubtful; see the notes after them.", "values": {"host_band_gap_eV": 0.94, "stable_charges": null, "transition_levels": [{"charges": "+2/+1", "above_valence_band_eV": null, "below_conduction_band_eV": null}, {"charges": "+1/0", "above_valence_band_eV": null, "below_conduction_band_eV": null}]}, "structure": {"cell": {"a": 5.346, "c": 7.391}, "sites": [["Ca", "4a", 0, 0, 0.25], ["B", "8h", 0.1385, 0.6385, 0], ["C", "8h", 0.3404, 0.8404, 0]], "relaxed_in": "r²SCAN", "starting_structure": "a calculated one from the Materials Project"}, "ground_state": {"method": "r²SCAN", "program": "our DFT code", "energy_above_hull_meV_per_atom": 0, "magnetic_order": "none"}, "notes_on_the_results": {"notes": ["VASP then ran DD-RSH-CAM on three of the defect's structures and on the perfect cell, with the atoms held. Those are the states that were stable in r²SCAN or might become so, and the hybrid hasn't tested any other charge. The valence-band top is the perfect cell's highest level, moved by r²SCAN's step from its k-point to the true top, and the gap of 0.9 eV is DD-RSH-CAM's by our DFT code. DD-RSH-CAM's share of exact exchange falls from 100% at short range to 8% at long range, which is the inverse of the crystal's electronic permittivity, and is half way between at 0.4 Å.", "As the Fermi level rises through the gap, the defect's charge seems to go from +2 to +1, then 0. (+2/+1) isn't settled: at a charge of +1, its electron might trap itself in so polar a crystal, and no distortion that would trap it was calculated. (+1/0) isn't settled: at a charge of +1, its electron might trap itself in so polar a crystal, and no distortion that would trap it was calculated. It isn't known whether the defect can turn negative.", "Counting from the valence-band top, the study from r²SCAN's energies, in HSE06's gap of 1.0 eV, has (+2/+1) not settled; (+1/0) not settled. Not all of that study's levels are settled.", "At a charge of +2, its 3 nearest B (at first 1.53 to 1.60 Å away) move by up to 0.3 Å outwards.", "The remaining notes are on the crystal's structure and ground state.", "At its size, the gap in r²SCAN is typically 20 to 40% too narrow, by our tests, and can be under half the real one."]}, "run_times": {"this_property": ["Our DFT code, r²SCAN DFPT permittivity and Born charges with their ground state (10 atoms, 192 k-points, 9×9×9 k-mesh for the density and further k-points of its own for the field's response): 20 s on 16 vCPUs (AMD EPYC).", "Our DFT code, RPA@r²SCAN dielectric matrix at one q-point with its ground state (10 atoms, 4 k-points, 948 empty bands, 150 eV screening cutoff): 11 s on 16 vCPUs (AMD EPYC).", "Our DFT code, DD-RSH-CAM single point (10 atoms, 5×5×5 k-mesh): 14 s on 16 vCPUs (AMD EPYC).", "Our DFT code, DD-RSH-CAM's screened stand-in single point with band energies (10 atoms, 5×5×5 k-mesh, bands at 6 k-points): 55 s on 16 vCPUs (AMD EPYC).", "Our DFT code, r²SCAN single point (10 atoms, 5×5×5 k-mesh): 6 s on 4 vCPUs (AMD EPYC).", "Our DFT code, HSE06 single point with band energies (10 atoms, 5×5×5 k-mesh, bands at 6 k-points): 40 s on 16 vCPUs (AMD EPYC).", "Our DFT code, r²SCAN single point with band energies (10 atoms, 6×6×6 k-mesh, bands at 4 k-points): 8 s on 4 vCPUs (AMD EPYC).", "Our DFT code, r²SCAN DFPT Γ-point phonons, permittivity and Born charges with their ground state (10 atoms, 192 k-points, 9×9×9 k-mesh for the density and further k-points of its own for the field's response): 22 s on 16 vCPUs (AMD EPYC).", "pydefect, finite-size charge corrections, 13 runs: 2 to 3 s each on 4 vCPUs, summing to 28 s.", "Its runs, timed or not, include those on the perfect crystal, and the semilocal search for the defect's structures."]}}